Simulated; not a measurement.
{"formula": "Cd0.625V0.375S", "space_group": "P6_3mc", "property": "random alloy", "of": {"alloy": "Cd1-xVxS", "x": 0.375}, "method": {"name": "r²SCAN+rVV10 on a special quasirandom cell of 64 atoms, at 0 K and without the entropy of mixing; the gap is HSE06's without spin–orbit coupling, from that cell's highest filled level to its lowest empty one", "program": "The DFT code, and icet 4.0 for the arrangement", "known_error": "In our tests on 44 magnetic insulators of 3d metals, HSE06 missed the measured gap, mostly an edge of absorption, by 0.7 eV on average, and was usually too wide."}, "notes": ["The gap is that of one small arrangement, whose outermost levels may lie on a few atoms, so it can differ in a larger cell.", "The cell's spins were started in the ferromagnetic order that was found for VS. No other start was tried, so a lower state may exist, and a real alloy's spins may be disordered. The mixing energy is taken from each end member's own lowest state, which for CdS has no moments.", "Without a U, r²SCAN's gap in a compound with moments on an open d shell can be several times too narrow, or missing.", "HSE06 can hold up the moments of an open d shell, and open a false gap in a compound that is really a metal, or make a real gap far too wide.", "r²SCAN+rVV10 can choose the wrong magnetic order for an end member, or give one to a crystal that really has none.", "The distances are means over each shared site's 4 nearest atoms.", "The formation energy is relative to hcp Cd, bcc V and orthorhombic S₈."], "caution": "Some of these results are doubtful; see the notes after them.", "values": {"band_gap_eV": 0.97, "mixing_energy_meV_per_atom": 44.5, "interaction_parameter_eV_per_shared_site": 0.379, "formation_energy_eV_per_atom": -0.773, "net_spin_moment_μB_per_atom": 0.56, "mean_sizes_of_spin_moments_in_atomic_spheres_μB": {"V": 2.28}, "density_g_per_cm3": 4.34, "volume_Å3_per_atom": 23.22, "volume_above_vegards_law_percent": 0.2, "mean_nearest_neighbour_distances_Å": {"Cd–S": 2.54, "V–S": 2.4}}, "structure": {"cell": {"a": 4.053, "c": 6.533}, "sites": [[{"Cd": 0.625, "V": 0.375}, "2b", "1/3", "2/3", 0], ["S", "2b", "1/3", "2/3", 0.3797]], "relaxed_in": "r²SCAN+rVV10", "starting_structure": "one between the relaxed CdS and VS, both begun in the structure of CdS, which is a measured one from the Crystallography Open Database"}, "ground_state": {"method": "r²SCAN+rVV10", "program": "dft", "energy_above_hull_meV_per_atom": 220}, "notes_on_the_results": {"notes": ["By a learned potential, VS would distort in this structure and gain 132 meV per atom. Its energy and volume leave that out, while the alloy's cell was free to distort, so the mixing energy may be too low, and the departure from Vegard's law may be the distortion's.", "Among measured and predicted phases the hull is of CdS (P6_3mc) and VS (P6_3/mmc), and lies 176 meV per atom below the end members in this structure, from which the mixing energy is taken.", "The structure is the supercell's average, in CdS's symmetry, and the atoms lie up to 0.46 Å from its sites. A learned potential took the relaxation's first steps, and DFT finished it."]}, "run_times": {"this_property": ["r²SCAN+rVV10 single point, 2 runs (4 atoms): 6 s (144 k-points, spin-polarised) and 7 s (486 k-points) on 4 vCPUs (AMD EPYC).", "r²SCAN+rVV10 relaxation (4 atoms, 144 k-points, 5 steps): 4 s on 4 vCPUs (AMD EPYC 9R45).", "r²SCAN+rVV10 single point with band energies, 2 runs (4 atoms, 144 k-points): 6 s (bands at 3 k-points) and 7 s (bands at 64 k-points) on 4 vCPUs (AMD EPYC).", "The learned potential PET-OMat, first guess at the structure, which DFT may not use (4 atoms): 10 s on 4 vCPUs (AMD EPYC).", "r²SCAN+rVV10 single point, 13 runs: from 6 s (4 atoms, 144 k-points, spin-polarised) to 18 s (8 atoms, 160 k-points, spin-polarised, light settings) on 4 vCPUs (AMD EPYC), summing to 2.3 min.", "r²SCAN+rVV10 single point, 7 runs (spin-polarised): from 5 s (8 atoms, 300 k-points, light settings) to 9.3 min (64 atoms, 4×4×4 k-mesh) on 16 vCPUs (AMD EPYC), summing to 10 min.", "r²SCAN+rVV10 relaxation, 3 runs (4 atoms, spin-polarised): from 7 s (196 k-points, 2 steps) to 21 s (600 k-points, 7 steps) on 4 vCPUs (AMD EPYC), summing to 45 s.", "r²SCAN+rVV10 relaxation, 5 runs (spin-polarised): from 10 s (8 atoms, 300 k-points, 6 steps) to 6.6 min (64 atoms, 3×3×3 k-mesh, 5 steps) on 16 vCPUs (AMD EPYC), summing to 7.9 min.", "r²SCAN+rVV10 single point with band energies, 5 runs (spin-polarised): from 10 s (4 atoms, 3,000 k-points, bands at 23 k-points) to 17 min (64 atoms, 4×4×4 k-mesh, bands at 81 k-points) on 16 vCPUs (AMD EPYC), summing to 31 min.", "The learned potential PET-OMat, relaxations of the shaken end members, with the choice of their supercell (64 atoms): 78 s on 4 vCPUs (AMD EPYC).", "icet and the learned potential PET-OMat, search for a special quasirandom structure, and its relaxation to start DFT from (64 atoms): 32 s on 4 vCPUs (AMD EPYC).", "r²SCAN+rVV10 relaxation, unconverged (64 atoms, 3×3×3 k-mesh, spin-polarised, 6 steps): 14 min on 16 vCPUs (AMD EPYC).", "HSE06 single point with band energies, 3 runs (64 atoms, 4 k-points, spin-polarised): from 6.3 min (bands at 3 k-points) to 13 min (bands at 7 k-points) on 32 vCPUs (AMD EPYC), summing to 28 min.", "PBEsol+U single point, 2 runs (64 atoms, 4 k-points, spin-polarised): 29 to 35 s each on 16 vCPUs (AMD EPYC).", "PBEsol+U search for the lowest filling of the orbitals (64 atoms, 4 k-points, spin-polarised, light settings): 8.1 min on 16 vCPUs (AMD EPYC).", "Together these used 34 vCPU-hours.", "Its runs, timed or not, include those on its pure end members."]}}